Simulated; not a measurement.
{"material": "amorphous Sb₂₆Ge₅Te₆₉", "family": "selector and phase-change alloys", "design": {"base": "Te", "second": "Sb", "second_percent": 26, "third": "Ge", "third_percent": 5, "fourth": null, "fourth_percent": 0}, "nominal_atomic_percent": {"Ge": 5.0, "Sb": 26.0, "Te": 69.0}, "method": "One cell of this glass, which learned potentials quenched from the melt and DFT then relaxed. One cell's values scatter about the glass's. The melts were cooled under a load, which was chosen to bring six trial glasses near their measured densities. So fast a quench leaves more disorder than a real glass has, and the composition may really crystallise or unmix. VASP then calculated the cells in r²SCAN+rVV10 at one k-point, without spin. A cell counts as relaxed if no force is over 0.15 eV/Å. A learned potential proposes how the ions follow a strain or a field, and directions in which it slides are pinned. That can leave one cell's modulus a fifth too high. The moduli are Voigt's averages, an upper bound. Neighbours are counted within 0.4 Å of the sum of their covalent radii but not across four-membered rings, and their means are over the atoms. The mean bond length averages each kind of bond's median. The formation energy is from the elements' crystals and molecules, whose runs had their own cutoff and k-meshes, with no correction. The electrons' responses are plain r²SCAN's. The spectrum is of independent electrons on a finer mesh, with the empty bands raised by HSE06's shift. Tauc's line is fitted where α is 100,000 to 400,000 per cm. The index is at 1550 nm, from that spectrum alone. The index leaves out the defects' absorption, below the Tauc gap or under 0.25 eV in r²SCAN. A nearly gapless cell's index can be a fifth from the others'.", "check_against_measurements": {"summary": "Against measurements on chalcogenide films and glasses, this method's mean error, and its root-mean-square error in a change, were: density 3% low and 4% (32 cases, and 1 with no value); Young's modulus 14% low and 20% (32 cases); index 7% high and 11% (18 cases); dielectric constant κ 4% high and 24% (8 cases, and 2 with no value); Tauc gap 22% low and 29% (27 cases). Over amorphous materials of all sorts, they were 1% high and 2% for 50 bond lengths, and 1% high and 13% for 53 coordination numbers. Between like materials the Tauc gap did no better than predicting no change. There were too few cases to judge dielectric constant κ. No formation energy or thermal conductivity was compared.", "properties": {"density": {"bar": "met", "least_change_taken_as_resolved": "10%"}, "Young's modulus": {"bar": "missed, with an error in a change of 20%, against a bar of 13% and 44% for predicting no change", "least_change_taken_as_resolved": "22%"}, "refractive index": {"bar": "missed, with an error in a change of 11%, against a bar of 3.5% and 22% for predicting no change", "least_change_taken_as_resolved": "13%"}, "mean bond length": {"bar": "missed, with an error in a change of 2.7% among films, against a bar of 2% and 22% for predicting no change", "least_change_taken_as_resolved": "4%"}, "mean coordination number": {"bar": "missed, with an error in a change of 13% (15% among films), against a bar of 10% and 69% for predicting no change", "least_change_taken_as_resolved": "17%"}}, "failed": {"Tauc gap, between like materials": "an error in a change of 29%, against a bar of 9% and 24% for predicting no change"}}, "atoms_in_the_cell": {"Ge": 5, "Sb": 26, "Te": 69}, "density_g_per_cm3": 5.873, "youngs_modulus_gpa": 23.877, "mean_coordination": 2.66, "mean_bond_length_angstrom": 2.869, "formation_energy_ev_per_atom": 0.02, "refractive_index": 5.225, "tauc_gap_ev": 0.347, "bulk_modulus_gpa": 18.876, "shear_modulus_gpa": 9.26, "hse06_gap_between_levels_at_gamma_ev": 0.283, "failures": ["It gave no response to a field. Its gap in r²SCAN is under 0.25 eV, which is too narrow for a finite field."], "structure_from_the_learned_potential": {"cubic_cell_side_angstrom": 14.946, "positions_angstrom": {"Ge": [[4.189, 2.885, 9.578], [10.44, 12.397, 11.777], [11.143, 10.066, 2.024], [3.68, 8.42, 11.764], [2.164, 11.238, 8.022]], "Sb": [[1.934, 7.361, 0.908], [4.576, 0.039, 0.546], [8.564, 2.164, 10.613], [0.482, 6.542, 12.012], [8.884, 5.439, 1.799], [6.872, 11.79, 1.584], [1.858, 14.491, 13.635], [9.084, 5.563, 12.86], [4.289, 9.114, 3.122], [6.674, 1.959, 6.554], [1.526, 3.43, 14.67], [11.126, 12.325, 5.767], [3.751, 14.328, 7.33], [6.099, 3.32, 13.802], [6.31, 5.93, 5.042], [14.577, 3.735, 6.764], [0.599, 2.185, 10.785], [2.54, 4.208, 4.021], [6.676, 8.164, 8.693], [8.709, 14.924, 14.247], [10.004, 7.397, 5.459], [7.218, 10.46, 5.329], [14.528, 14.841, 6.741], [6.76, 11.788, 11.775], [12.285, 2.144, 0.233], [2.681, 6.602, 7.505]], "Te": [[13.212, 10.439, 5.66], [12.647, 14.478, 4.629], [8.304, 14.515, 5.963], [11.718, 5.256, 9.466], [3.135, 6.076, 13.209], [13.365, 11.397, 1.745], [0.93, 8.973, 7.664], [12.41, 7.22, 11.312], [2.486, 14.393, 2.561], [1.352, 10.239, 13.425], [3.007, 12.651, 11.764], [4.842, 11.764, 14.473], [1.415, 12.544, 0.811], [12.686, 11.095, 11.99], [14.945, 1.31, 1.0], [6.242, 0.352, 12.773], [5.192, 9.102, 0.36], [7.066, 14.625, 1.949], [2.129, 12.474, 5.751], [13.203, 12.219, 8.092], [12.226, 8.361, 3.68], [0.421, 5.082, 1.789], [11.998, 4.603, 5.91], [12.462, 9.734, 9.605], [9.299, 8.169, 11.467], [14.221, 3.99, 12.958], [5.975, 0.838, 9.165], [10.055, 1.979, 4.033], [0.884, 12.778, 9.787], [8.032, 5.878, 7.476], [9.485, 2.888, 8.0], [4.461, 2.73, 1.318], [13.155, 1.536, 8.638], [0.177, 1.926, 4.672], [4.528, 6.664, 9.817], [2.157, 1.678, 8.155], [11.053, 14.843, 1.533], [12.624, 7.047, 7.098], [10.853, 14.937, 12.119], [4.347, 5.965, 2.596], [7.027, 4.484, 11.034], [1.073, 5.177, 9.389], [11.81, 3.711, 2.608], [8.879, 11.944, 9.775], [4.71, 0.557, 4.999], [8.816, 11.841, 13.81], [14.512, 8.267, 14.451], [6.654, 8.936, 12.1], [1.233, 9.232, 10.727], [10.994, 3.53, 11.659], [11.142, 6.496, 0.242], [8.064, 7.871, 3.24], [6.823, 6.134, 14.822], [9.43, 9.614, 7.068], [12.424, 13.093, 14.745], [9.614, 11.815, 3.269], [6.378, 12.323, 7.39], [14.47, 14.81, 12.079], [4.354, 4.205, 6.477], [4.952, 11.885, 3.653], [7.497, 3.235, 3.714], [0.737, 6.03, 5.225], [10.136, 9.052, 14.707], [10.373, 0.247, 7.889], [3.225, 2.068, 12.053], [4.603, 10.795, 9.076], [5.188, 8.497, 6.207], [1.516, 9.321, 3.137], [8.783, 2.895, 14.721]]}}, "structure_relaxed_by_dft": {"cubic_cell_side_angstrom": 15.164, "positions_angstrom": {"Ge": [[4.257, 2.871, 9.634], [10.632, 12.697, 12.012], [11.344, 10.346, 2.171], [3.795, 8.411, 11.988], [2.328, 11.293, 8.21]], "Sb": [[1.831, 7.45, 0.889], [4.562, 0.026, 0.645], [8.729, 2.138, 10.606], [0.313, 6.703, 12.249], [8.986, 5.563, 1.824], [6.978, 11.921, 1.623], [1.768, 14.681, 13.783], [9.178, 5.484, 13.015], [4.073, 9.246, 3.298], [6.803, 2.039, 6.62], [1.302, 3.428, 14.906], [11.36, 12.543, 5.921], [4.009, 14.386, 7.397], [6.1, 3.25, 13.968], [6.323, 6.024, 5.047], [15.052, 3.778, 6.964], [0.729, 2.161, 10.764], [2.655, 4.243, 4.023], [6.839, 8.132, 8.742], [8.806, 0.068, 14.414], [10.189, 7.387, 5.568], [7.325, 10.464, 5.384], [14.83, 15.124, 6.701], [7.003, 12.014, 11.911], [12.349, 2.308, 0.307], [2.722, 6.676, 7.702]], "Te": [[13.354, 10.551, 5.732], [12.871, 14.653, 4.708], [8.479, 14.794, 6.118], [11.86, 5.599, 9.797], [2.959, 6.108, 13.321], [13.556, 11.69, 1.757], [1.017, 9.103, 7.649], [12.412, 7.542, 11.622], [2.493, 14.669, 2.559], [1.323, 10.45, 13.591], [3.016, 12.651, 12.104], [4.958, 11.793, 14.664], [1.385, 12.806, 0.798], [12.905, 11.38, 12.134], [14.933, 1.344, 0.946], [6.38, 0.457, 12.917], [5.026, 9.2, 0.548], [7.129, 14.777, 1.931], [2.33, 12.569, 5.939], [13.543, 12.488, 8.21], [12.358, 8.543, 3.803], [0.295, 5.169, 1.762], [12.462, 4.718, 6.209], [12.678, 10.162, 9.685], [9.038, 8.066, 11.196], [14.441, 3.944, 12.934], [6.146, 0.92, 9.279], [10.187, 2.153, 4.13], [1.005, 12.871, 9.923], [8.05, 5.846, 7.491], [9.605, 2.976, 8.029], [4.583, 2.749, 1.309], [13.507, 1.638, 8.649], [0.208, 2.002, 4.733], [4.7, 6.676, 10.055], [2.306, 1.517, 8.198], [11.147, 0.017, 1.527], [12.802, 7.252, 7.233], [11.098, 0.075, 12.495], [4.332, 6.149, 2.652], [7.202, 4.454, 11.187], [0.913, 5.339, 9.494], [11.976, 3.837, 2.758], [9.114, 12.153, 9.975], [4.968, 0.405, 5.061], [8.954, 12.164, 14.009], [14.665, 8.387, 14.623], [6.93, 9.19, 12.526], [1.317, 9.311, 10.977], [11.188, 3.521, 11.69], [11.316, 6.731, 0.508], [8.144, 7.912, 3.355], [6.999, 6.178, 14.979], [9.51, 9.641, 7.14], [12.506, 13.374, 14.992], [9.689, 11.979, 3.458], [6.554, 12.356, 7.509], [14.727, 15.03, 12.008], [4.34, 4.208, 6.457], [5.034, 11.984, 3.691], [7.629, 3.31, 3.8], [0.934, 6.1, 5.339], [10.249, 9.229, 0.031], [10.527, 0.342, 7.98], [3.34, 2.015, 12.079], [4.795, 10.881, 9.199], [5.187, 8.555, 6.291], [1.27, 9.358, 3.089], [8.855, 2.991, 14.849]]}}, "run_times": ["melt and quench on a learned NEP in LAMMPS, and an anneal on PET-MAD-S 1.6, 6 runs (100 atoms): 871 to 1,270 s each on 4 vCPUs (AMD EPYC, Intel Xeon).", "r²SCAN+rVV10 relaxation in VASP, 5 runs (100 atoms): 744 to 2,014 s each on 16 vCPUs (AMD EPYC, Intel Xeon).", "a step, with no result, 3 runs: 124 to 149 s each on 16 vCPUs (AMD EPYC).", "r²SCAN+rVV10 elastic constants in VASP, 5 runs (100 atoms): 897 to 1,816 s each on 16 vCPUs (AMD EPYC, Intel Xeon).", "HSE06 levels in VASP, 3 runs (100 atoms): 175 to 264 s each on 16 vCPUs (AMD EPYC, Intel Xeon).", "r²SCAN optical spectrum in VASP, 3 runs (100 atoms): 507 to 870 s each on 16 vCPUs (AMD EPYC, Intel Xeon)."]}